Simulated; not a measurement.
{"formula": "KNbO3", "space_group": "Amm2", "property": "spontaneous polarisation and its reversal", "method": {"name": "r²SCAN, by the Berry phase along a path from a relaxed non-polar structure, at 0 K", "program": "The DFT code, with our own scripts for that structure, the path, the branch and the barrier", "known_error": "In our tests on 22 ferroelectric phases, the polarisation at 0 K was typically 28% from the one measured at finite temperature and usually too high, by half or more in all five with barriers under 5 meV per atom. At worst it was 6.6 times the measured one in SrBi₂Ta₂O₉ and 3.5 times in Sn₂P₂S₆, or 1.9 and 2.3 times other published values, which we took up only after seeing those misses. No measurement tests the barrier or the field."}, "notes": ["The polarisation is the change from the reference, a non-polar structure halfway to the reversed crystal, on the one branch that the Berry phase follows over 5 points of a path from there to the crystal, which are interpolated and not relaxed. It is the charge that this route carries, and one that moves other atoms, or turns whole molecules, can give another size or the opposite sign.", "The reference was relaxed with its symmetry held, and is given with its own axes, origin and order of sites.", "The shifts of the crystal's sites run from the reference to the crystal, and are measured from the mean of the O atoms.", "The reference is the top of the path. Another route could be easier.", "The ideal field comes from the path's steepest slope of the energy against the polarisation, with the whole crystal turning over at once. Real crystals switch at far lower fields, by moving the walls between domains, if they don't break down first.", "The remaining notes are on the crystal's structure and ground state.", "The gap in r²SCAN is typically 20 to 30% too narrow, by our tests."], "structure": {"cell": {"a": 3.966, "b": 5.716, "c": 5.742}, "sites": [["K", "2a", 0, 0, 0], ["Nb", "2b", 0.5, 0, 0.4854], ["O", "2a", 0, 0, 0.5226], ["O", "4e", 0.5, 0.2463, 0.2703]], "relaxed_in": "r²SCAN", "starting_structure": "a measured one from the Crystallography Open Database"}, "values": {"spontaneous_polarisation_μC_per_cm2": 47.3, "switching_barrier_upper_bound_meV_per_atom": 9.2, "polar_well_depth_upper_bound_meV_per_atom": 9.2, "ideal_switching_field_upper_bound_MV_per_cm": 3.7, "its_components_along_the_axes_μC_per_cm2": {"c": -47.3}, "quanta_between_branches_μC_per_cm2": {"c": 141}, "shifts_along_the_polarisation_Å": {"K": 0.12, "Nb": 0.2, "O1": -0.01, "O2": 0.0}, "reference_band_gap_eV": 1.94, "reference_energy_above_the_crystal_meV_per_atom": 9.2, "reference_structure": {"space_group": "Pm-3m", "cell": {"a": 3.996}, "sites": [["K", "1a", 0, 0, 0], ["Nb", "1b", 0.5, 0.5, 0.5], ["O", "3c", 0, 0.5, 0.5]]}}, "measured": ["The measured spontaneous polarisation is 41 μC/cm², along c, by the Camlibel pulse method, on a single-domain crystal (Günter, Journal of Applied Physics, 1977). In this crystal's measurements the axes have been renamed where needed, so that they should be the calculated cell's. The papers may name them otherwise.", "Measured: spontaneous polarisation 37 μC/cm².", "Measured: spontaneous polarisation 41 μC/cm²."], "ground_state": {"method": "r²SCAN", "program": "dft", "energy_above_hull_meV_per_atom": 0, "magnetic_order": "none"}, "notes_on_the_results": {"notes": ["The path has a gap at every point that was calculated."]}, "run_times": {"this_property": ["r²SCAN relaxation (5 atoms, 128 k-points, 5 steps): 6 s on 4 vCPUs (AMD EPYC).", "r²SCAN single point (5 atoms, 686 k-points): 5 s on 4 vCPUs (AMD EPYC).", "r²SCAN single point with band energies, 2 runs (5 atoms, 128 k-points): 5 s (bands at 44 k-points) and 5 s (bands at 4 k-points) on 4 vCPUs (AMD EPYC).", "r²SCAN single point with Berry-phase polarisation, 5 runs (5 atoms, 9×9×9 k-mesh): 8 to 17 s each on 4 vCPUs (AMD EPYC), summing to 72 s.", "Together these used 6.2 vCPU-minutes."]}}